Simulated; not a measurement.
{"reaction": "SnH3(iBu) → SnH4 + Me2C=CH2", "what": "β-Hydride elimination from iBu in trihydrido(isobutyl)tin, in the gas", "ligands": {"iBu": "isobutyl"}, "about": "Each species is calculated as one uncharged molecule in vacuum, in its lowest form found, whatever its form in a real solid, liquid or vapour. Molecules are chosen to fill series, and some have never been made.", "series": ["β-Hydride elimination from iBu in MH3(iBu), in the gas", "β-Hydride elimination from X in SnH3X, in the gas", "β-Hydride elimination from iBu in Sn(iBu)Z3, in the gas"], "method": {"program": "The DFT code, in Gaussian basis sets, with all electrons and scalar relativity (X2C).", "structures": "Shapes, conformers and spins were searched with the learned potential OrbMol-v2. The lowest few of each spin were then relaxed in PBE0-D3(BJ), which also gave the harmonic vibrations. That used x2c-TZVPPall on C and H, and the energies' basis on other atoms.", "energies": "Single points on those structures, each with a search for lower electronic states, in x2c-TZVPPall (quadruple zeta from K on) with added diffuse functions, and with no counterpoise correction. Open shells are unrestricted, and so is a singlet where that lowers it. Each species has the spin that is lowest in ωB97M-V, which is the main method. ωB97M(2) is a double hybrid.", "CCSD(T)": "On restricted Hartree–Fock orbitals, in x2c-TZVPPall, plus MP2's change on going to x2c-QZVPPall with added diffuse functions. Hf to Hg instead have cc-pwCVTZ-PP and cc-pwCVQZ-PP, with core potentials. The valence is correlated, with any shells just under it, and the rest is frozen. It isn't extrapolated to a complete basis.", "thermal_terms": "An ideal gas at 1 bar, of rigid rotors with PBE0-D3(BJ)'s unscaled harmonic vibrations. The entropy of modes under about 100 cm⁻¹ is damped by Grimme's formula. Only one conformer counts, so entropies and free energies of floppy molecules are rough. All the methods share these terms, and the spin–orbit shift.", "charges_and_bond_orders": "Intrinsic charges and spin populations come from the DFT code's own form of intrinsic atomic orbitals, and bond orders are Wiberg–Mayer indices in similar orbitals.", "spin_orbit_coupling": "Its shift is that of self-consistent two-component PBE0, in a triple-zeta basis with spin–orbit core potentials on heavy atoms. A light degenerate radical has its first-order lowering instead, and a free F, Cl or Br atom has its hydride's shift plus that lowering (an atom's from the DFT code's built-in PBE atom)."}, "check_against_measurements": "This kind of step is unchecked, as the check had no such case. On 16 measured enthalpies of reductive elimination (of H2, CH4, SiH4 or a halogen, mostly from groups 13 and 14), ωB97M-V is off by a mean of 11 kJ/mol (3.7%), and passes the marks that were set beforehand.", "check_of_the_search": "Of 139 random reactions that were searched again, with 2.5 times the effort and other random starts, 0 of 263 species and 2 of 32 saddles came out over 4 kJ/mol lower. The largest fall in a barrier was 41 kJ/mol (13%). The reaction enthalpies moved by a mean of 0.1 kJ/mol (0.04%). That leaves out 1 whose repeat hadn't ended.", "products_less_reactants": {"enthalpy_at_298_K_kJ_per_mol": {"ωB97M-V": 84.8, "PBE0-D3(BJ)": 93.0, "r²SCAN-D4": 83.8, "ωB97M(2)": 87.9, "CCSD(T)": 87.3}, "agreement": "The 5 values agree on its sign. They span 9 kJ/mol, or 11% of ωB97M-V's.", "its_parts_kJ_per_mol": {"ωB97M-V electronic energy": 102.2, "spin–orbit shift": 0.0, "PBE0-D3(BJ) zero-point energy": -20.1, "heating to 298 K": 2.7}, "PBE0-D3(BJ)_entropy_at_298_K_J_per_mol_K": 134, "ωB97M-V_Gibbs_energy_at_1_bar_kJ_per_mol": {"298 K": 45, "500 K": 16, "700 K": -12}, "D3(BJ)_dispersion's_part_of_PBE0's_value_kJ_per_mol": 11.5}, "barrier": {"path": "One step, in the reactant's spin, in which a hydrogen moves from the ligand's β carbon to the centre, through a four-membered ring. No other mechanism was searched, and one may be faster.", "search": "It's the lowest found in 16 tries with the learned potential OrbMol-v2, refined in PBE0-D3(BJ). It was followed downhill to both sides in PBE0-D3(BJ) too.", "check_against_measurements": "This reaction counts as unchecked, as the check had too few cases like it. A check on 9 measured activation energies (of β-hydride elimination from alkyls of B, Al and Ga, and of the decay of SiH4, Si2H6 and GeH4) missed its marks, as only 5 gave a saddle in PBE0. With ωB97M-V added for such saddles, 9 of the same cases give one, and ωB97M-V is off by a mean of 10 kJ/mol (6.3%), and most on Si2H6, whose saddle lies under its products. Its changes between like molecules are 83% off, and too few are clear for a verdict.", "from_the_separate_reactants_to_the_saddle_without_tunnelling": {"enthalpy_at_298_K_kJ_per_mol": {"ωB97M-V": 310.0, "PBE0-D3(BJ)": 300.8, "r²SCAN-D4": 287.6, "ωB97M(2)": 316.9, "CCSD(T)": 316.7}, "agreement": "The 5 values agree on its sign. They span 29 kJ/mol, or 9% of ωB97M-V's.", "its_parts_kJ_per_mol": {"ωB97M-V electronic energy": 330.8, "spin–orbit shift": 0.2, "PBE0-D3(BJ) zero-point energy": -20.4, "heating to 298 K": -0.6}, "PBE0-D3(BJ)_entropy_at_298_K_J_per_mol_K": -12, "ωB97M-V_Gibbs_energy_at_1_bar_kJ_per_mol": {"298 K": 314, "500 K": 315, "700 K": 316}, "D3(BJ)_dispersion's_part_of_PBE0's_value_kJ_per_mol": -2.0}, "saddle_in_PBE0-D3(BJ)": {"imaginary_wavenumber_cm⁻¹": 999, "breaking": [{"bond": "C–H", "length_Å": 1.843, "order": 0.18}, {"bond": "Sn–C", "length_Å": 2.399, "order": 0.36}], "forming": [{"bond": "Sn–H", "length_Å": 1.929, "order": 0.41}], "moving_hydrogen's_intrinsic_charge_e": -0.29, "centre's_intrinsic_charge_e": 0.79, "atoms_Å": "Sn 0.000 0.000 0.000; H -0.746 -0.756 -1.362; H -0.470 -1.113 1.303; H 1.700 0.127 0.275; C -1.922 2.780 -1.004; C -0.961 2.488 0.099; C 0.100 3.506 0.348; C -1.345 1.631 1.134; H -2.602 3.560 -0.640; H -2.524 1.908 -1.258; H -1.415 3.142 -1.896; H 0.144 1.595 -1.075; H 0.556 3.850 -0.579; H -0.382 4.358 0.844; H 0.874 3.130 1.015; H -2.328 1.175 1.112; H -0.854 1.704 2.097"}}, "rates": {"method": "Transition-state theory for this one path, with no tunnelling or recrossing. It's capped where the step or its reverse would outrun the collisions of hard spheres 5 Å across. It's the forward rate alone, in the high-pressure limit, so a small molecule at a reactor's pressure can be far slower, and a surface far faster. The rates aren't checked against measurements, and an error of 10 kJ/mol changes one 8-fold at 300 °C. The methods share their entropies, whose error can be tenfold too, and isn't in the spread.", "200 °C": {"log10_of_the_rate_per_s": {"ωB97M-V": -21.7, "PBE0-D3(BJ)": -20.7, "r²SCAN-D4": -19.3, "ωB97M(2)": -22.5, "CCSD(T)": -22.5}, "spread_across_methods_in_powers_of_ten": 3.2, "in_ωB97M-V": {"set_by": "the saddle", "ΔH_kJ_per_mol": 310, "log10_of_the_prefactor_of_exp(−ΔH/RT)_per_s": 12.5}}, "300 °C": {"log10_of_the_rate_per_s": {"ωB97M-V": -15.6, "PBE0-D3(BJ)": -14.8, "r²SCAN-D4": -13.6, "ωB97M(2)": -16.3, "CCSD(T)": -16.2}, "spread_across_methods_in_powers_of_ten": 2.7, "in_ωB97M-V": {"set_by": "the saddle", "ΔH_kJ_per_mol": 311, "log10_of_the_prefactor_of_exp(−ΔH/RT)_per_s": 12.7}}, "400 °C": {"log10_of_the_rate_per_s": {"ωB97M-V": -11.3, "PBE0-D3(BJ)": -10.6, "r²SCAN-D4": -9.6, "ωB97M(2)": -11.9, "CCSD(T)": -11.9}, "spread_across_methods_in_powers_of_ten": 2.3, "in_ωB97M-V": {"set_by": "the saddle", "ΔH_kJ_per_mol": 311, "log10_of_the_prefactor_of_exp(−ΔH/RT)_per_s": 12.8}}}, "species": [{"species": "SnH3(iBu)", "name": "trihydrido(isobutyl)tin", "formula": "C4H12Sn", "spin": "singlet", "starts_relaxed": {"by the learned potential": 24, "by DFT, until clearly higher": 3}, "in_PBE0-D3(BJ)": {"bonds_to_the_centre": [{"ligand": "H", "count": 3, "distances_Å": {"Sn–H": 1.712}, "bond_order": 0.95, "relaxed_force_constant_N_per_m": 215, "ligand's_intrinsic_charge_e": -0.15}, {"ligand": "iBu", "count": 1, "distances_Å": {"Sn–C": 2.154}, "bond_order": 0.91, "relaxed_force_constant_N_per_m": 206, "ligand's_intrinsic_charge_e": -0.23}], "angles_degrees": {"C–Sn–H": [109, 110, 112], "H–Sn–H": [108, 109]}, "centre's_charge_e": {"intrinsic": 0.67, "Bader": 1.42}, "dipole_moment_D": 1.04, "highest_filled_level_eV": -7.8, "orbital_gap_eV": 7.54, "zero_point_energy_kJ_per_mol": 371.3, "entropy_at_298_K_J_per_mol_K": 384, "strongest_harmonic_infrared_bands_[cm⁻¹,km/mol]": [[688, 221], [721, 68], [1923, 490], [3106, 59], [3118, 78]], "atoms_Å": "Sn 0.000 0.000 0.000; H -1.424 -0.381 -0.871; H 0.151 -1.102 1.301; H 1.344 -0.189 -1.047; C -0.572 3.105 -1.468; C 0.365 3.084 -0.270; C 0.419 4.457 0.390; C -0.039 2.020 0.747; H -1.599 3.305 -1.149; H -0.574 2.154 -2.006; H -0.286 3.883 -2.178; H 1.372 2.846 -0.633; H 0.745 5.224 -0.317; H -0.569 4.743 0.761; H 1.108 4.463 1.237; H -1.049 2.217 1.118; H 0.626 2.047 1.614"}}, {"species": "SnH4", "name": "tin tetrahydride", "formula": "H4Sn", "spin": "singlet", "starts_relaxed": {"by the learned potential": 16, "by DFT, until clearly higher": 3}, "in_PBE0-D3(BJ)": {"bonds_to_the_centre": [{"ligand": "H", "count": 4, "distances_Å": {"Sn–H": 1.706}, "bond_order": 0.96, "relaxed_force_constant_N_per_m": 222, "ligand's_intrinsic_charge_e": -0.14}], "angles_degrees": {"H–Sn–H": [109, 110]}, "centre's_charge_e": {"intrinsic": 0.55, "Bader": 1.38}, "dipole_moment_D": 0.0, "highest_filled_level_eV": -9.16, "orbital_gap_eV": 8.84, "zero_point_energy_kJ_per_mol": 68.0, "entropy_at_298_K_J_per_mol_K": 229, "strongest_harmonic_infrared_bands_[cm⁻¹,km/mol]": [[682, 427], [1955, 525]], "atoms_Å": "Sn 0.000 0.000 0.000; H 1.240 -0.938 -0.701; H 0.524 1.616 0.150; H -0.377 -0.620 1.543; H -1.387 -0.060 -0.990"}}, {"species": "Me2C=CH2", "name": "isobutene", "formula": "C4H8", "smiles": "C=C(C)C", "spin": "singlet"}], "run_times": ["search over shapes, conformers and spins, with the learned potential OrbMol-v2, 3 runs (5 to 17 atoms): 14 to 66 s each on 4 vCPUs (AMD EPYC, Intel Xeon).", "PBE0-D3(BJ) relaxations and vibrations, in the DFT code (17 atoms): 266 s on 8 vCPUs (AMD EPYC).", "single points in four functionals, with PBE0's charges and bond orders, in the DFT code, 2 runs (17 atoms): 102 s each on 8 vCPUs (AMD EPYC).", "PBE0-D3(BJ) relaxations and vibrations, in the DFT code, 2 runs (5 to 12 atoms): 16 to 61 s each on 4 vCPUs (AMD EPYC).", "single points in four functionals, with PBE0's charges and bond orders, in the DFT code, 2 runs (5 to 12 atoms): 25 to 53 s each on 4 vCPUs (AMD EPYC).", "PBE0 single points without and with spin–orbit coupling, in the DFT code, 4 runs (5 to 17 atoms): 4 to 14 s each on 4 vCPUs (AMD EPYC).", "CCSD(T) in a triple-zeta basis, and MP2 in a quadruple-zeta one, in the DFT code, 2 runs (17 atoms): 99 to 125 s each on 16 vCPUs (AMD EPYC).", "CCSD(T) in a triple-zeta basis, and MP2 in a quadruple-zeta one, in the DFT code (5 atoms): 11 s on 4 vCPUs (AMD EPYC).", "CCSD(T) in a triple-zeta basis, and MP2 in a quadruple-zeta one, in the DFT code (12 atoms): 16 s on 8 vCPUs (AMD EPYC).", "search for the saddle point, with the learned potential OrbMol-v2 (17 atoms): 418 s on 4 vCPUs (AMD EPYC).", "PBE0-D3(BJ) saddle search and vibrations, in the DFT code (17 atoms): 288 s on 8 vCPUs (AMD EPYC)."]}